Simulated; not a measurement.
{"formula": "Ba(NH3)2Se2", "space_group": "P-1", "property": "spin–orbit splittings at the band edges", "method": {"name": "r²SCAN with spin–orbit coupling", "program": "dft", "known_error": "In our tests on 11 semiconductors with no atom heavier than tellurium, r²SCAN's split-off energies were typically 5% under the measured ones (in Carrier and Wei, arXiv:cond-mat/0403409), while its gaps are usually too narrow, and its spin splittings have had only one test against measurement (Sakano et al., arXiv:1205.3005)."}, "notes": ["The bands, and so the gap, were made self-consistent with spin–orbit coupling, with no atom moved.", "The crystal has an inversion, which with time reversal keeps every level twofold, so no band's spins are split.", "Coordinates of k are in the reciprocal axes of the conventional cell.", "The remaining notes are on the crystal's structure and ground state.", "The gap in r²SCAN+rVV10 is typically 20 to 30% too narrow, by our tests."], "caution": "The crystal's structure or ground state is in some doubt; see the notes after the results.", "structure": {"cell": {"a": 4.568, "b": 4.553, "c": 7.868, "alpha": 81.77, "beta": 74.03, "gamma": 90.12}, "sites": [["Ba", "1a", 0, 0, 0], ["N", "2i", 0.2072, 0.1844, 0.6016], ["H", "2i", 0.0933, 0.3745, 0.6208], ["H", "2i", 0.1927, 0.132, 0.4827], ["H", "2i", 0.4298, 0.2386, 0.5862], ["Se", "2i", 0.435, 0.4387, 0.1587]], "relaxed_in": "r²SCAN+rVV10", "starting_structure": "a calculated one from the Alexandria database"}, "values": {"r²SCAN_gap_without_the_coupling_eV": 1.76, "r²SCAN_gap_with_the_coupling_eV": 1.74, "valence_top_at": "near k = (0.46, 0, 0.13)", "conduction_bottom_at": "zone-boundary point k = (0, 0, 0.5)", "valence_spin_splitting_meV": 0, "valence_spin_splitting_coefficient_α_eV_Å": 0, "conduction_spin_splitting_meV": 0, "conduction_spin_splitting_coefficient_α_eV_Å": 0}, "ground_state": {"method": "r²SCAN+rVV10", "program": "dft", "energy_above_hull_meV_per_atom": 10, "magnetic_order": "none"}, "notes_on_the_results": {"notes": ["Without the coupling, neither edge is a threefold level that lies clear of the other bands, so no split-off energy is given.", "The remaining notes are on the crystal's structure and ground state.", "The crystal's relaxation moved far from the starting structure."]}, "run_times": {"this_property": ["r²SCAN single point (11 atoms, 72 k-points): 5 s on 4 vCPUs (AMD EPYC).", "r²SCAN single point (11 atoms, 280 k-points): 8 s on 16 vCPUs (Intel Xeon).", "r²SCAN single point with band energies (11 atoms, 72 k-points, bands at 202 k-points): 9 s on 16 vCPUs (Intel Xeon).", "r²SCAN single point with band energies (11 atoms, 72 k-points, bands at 14 k-points): 6 s on 4 vCPUs (AMD EPYC).", "r²SCAN+SOC single point with band energies (11 atoms, 72 k-points, with a search for the band edges over many further k-points): 11 s on 16 vCPUs (Intel Xeon).", "Together these used 8.2 vCPU-minutes."]}}